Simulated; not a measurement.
{"formula": "SrTi4N6", "space_group": "Cmcm", "property": "Bader charges", "method": {"name": "r²SCAN, with Bader's analysis of the density", "program": "our DFT code", "known_error": "In our tests on over 100 crystals, our DFT code's and VASP's mean charges of an element differed by 0.01 e in the median, and by about 0.3 e at most, in perchlorates, where our DFT code's match a calculation with all the electrons."}, "notes": ["Sites are numbered by element in the order of the structure's list, and are given only where an element's atoms differ by 0.05 e or more.", "A Bader charge is not an oxidation state: in a salt it's usually smaller, and in an alloy it also counts how the atoms share the space.", "Our own script averages the atoms' charges, and gives any maximum of the density on a bond between two like atoms of a non-metal or metalloid to those atoms."], "structure": {"cell": {"a": 3.023, "b": 10.049, "c": 15.934}, "sites": [["Sr", "4c", 0, 0.1508, 0.25], ["Ti", "8f", 0, 0.104, 0.6354], ["Ti", "8f", 0, 0.3705, 0.5479], ["N", "4a", 0, 0, 0], ["N", "4c", 0, 0.8481, 0.25], ["N", "8f", 0, 0.262, 0.0815], ["N", "8f", 0, 0.4746, 0.6462]], "relaxed_in": "r²SCAN", "starting_structure": "a calculated one from the Alexandria database"}, "values": {"mean_charges_e": {"Sr": 1.47, "Ti": 2.04, "N": -1.61}, "charges_of_unlike_sites_e": {"N1": -1.69, "N2": -1.48, "N3": -1.71, "N4": -1.53}, "mean_basin_volumes_Å3": {"Sr": 14.3, "Ti": 7.6, "N": 12.7}}, "ground_state": {"method": "r²SCAN", "program": "our DFT code", "energy_above_hull_meV_per_atom": 59, "magnetic_order": "none"}, "notes_on_the_results": {"notes": ["The remaining notes are on the crystal's structure and ground state.", "At its size, the gap in r²SCAN is typically 20 to 40% too narrow, by our tests, and can be under half the real one."]}, "run_times": {"this_property": ["Our DFT code, r²SCAN single point with Bader charges (22 atoms, 160 k-points): 40 s on 4 vCPUs (AMD EPYC)."]}}